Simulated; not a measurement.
{"formula": "Bi2OS2", "space_group": "P4/nmm", "property": "Seebeck coefficient against doping and temperature", "of": {"carriers": "holes"}, "method": {"name": "Boltzmann equation at a constant relaxation time, on HSE06's bands with spin–orbit coupling, as our own script fitted them to its levels and r²SCAN's", "program": "The DFT code and BoltzTraP2 26.3.1", "known_error": "In our tests on 16 doped crystals with gaps under 1 eV in r²SCAN, it missed 66 measured coefficients by 20 μV/K in the median, and nine in ten by under 70. Our checks add no k-points between the lines that a note describes, so a value can occasionally be off by several times what they show, above all where many bands cross near an edge, as in a supercell."}, "notes": ["The undoped values hang on the gap, and the coefficient above all on the assumption that electrons and holes have the same relaxation time. At 300 K they hold only for a perfect crystal, since a real one's defects can outnumber so few carriers.", "Each mass is that of one parabolic band with as many holes and the same conductivity or Seebeck coefficient. Those are of the holes alone, and count the undoped crystal's own among them.", "While one sign of carrier conducts, the coefficient depends on how the relaxation time changes with energy, and not on its length. The second set of values has scattering in proportion to the density of states, which in doped crystals missed measurements by more, nearly always falling short, and sometimes had the wrong sign.", "The highest power factor is sought among the dopings of 10¹⁷ to 10²¹ per cm³ that give the coefficient the carriers' own sign, and leave the Fermi level within 0.5 eV of the gap.", "Doping only moves the Fermi level in the static crystal's bands, which is crude at 10²¹ per cm³. Phonon drag and polarons are left out, and whether the crystal can be so doped or so heated isn't calculated.", "The remaining notes are on the crystal's structure and ground state.", "The ground state's two gaps alone don't show whether spin–orbit coupling has inverted the bands.", "Without spin–orbit coupling, the gap in r²SCAN+rVV10 of a compound of Pb, Bi or Po can be far wider than the real one, as it is in PbTe and Bi₂Te₃.", "With spin–orbit coupling a gap in r²SCAN+rVV10 is usually too narrow, unless the bands are inverted, so it needn't be nearer the real one than the gap without."], "caution": "Some of these results are doubtful; see the notes after them.", "values": {"net_doping_per_cm3": [1e+18, 1e+19, 1e+20, 1e+21], "seebeck_coefficient_microvolt_per_K": {"300 K": [495, 297, 101, 12], "600 K": [505, 351, 154, 35], "900 K": [51, 339, 191, 62]}, "seebeck_coefficient_with_scattering_by_density_of_states_microvolt_per_K": {"300 K": [504, 306, 107, -26], "600 K": [495, 347, 142, -34], "900 K": [18, 316, 165, -25]}, "seebeck_coefficient_by_axis_microvolt_per_K": {"a": {"300 K": [495, 297, 101, 12], "600 K": [505, 351, 154, 34], "900 K": [51, 339, 190, 61]}, "c": {"300 K": [null, null, null, null], "600 K": [null, null, null, null], "900 K": [null, null, null, null]}}, "conductivity_over_relaxation_time_1e18_per_ohm_m_s": {"300 K": [0.12, 1.2, 11, 58], "600 K": [0.11, 1.1, 10, 57], "900 K": [0.45, 1.1, 9.5, 55]}, "conductivity_over_relaxation_time_by_axis_1e18_per_ohm_m_s": {"a": {"300 K": [0.17, 1.7, 16, 86], "600 K": [0.17, 1.6, 15, 85], "900 K": [0.67, 1.6, 14, 83]}, "c": {"300 K": [null, null, null, null], "600 K": [null, null, null, null], "900 K": [null, null, null, null]}}, "undoped_seebeck_coefficient_microvolt_per_K": {"300 K": -150, "600 K": -75, "900 K": -56}, "undoped_seebeck_coefficient_with_scattering_by_density_of_states_microvolt_per_K": {"300 K": -283, "600 K": -123, "900 K": -83}, "undoped_seebeck_coefficient_by_axis_microvolt_per_K": {"a": {"300 K": -151, "600 K": -75, "900 K": -56}, "c": {"300 K": null, "600 K": null, "900 K": null}}, "undoped_conductivity_over_relaxation_time_1e18_per_ohm_m_s": {"300 K": 4.2e-05, "600 K": 0.04, "900 K": 0.45}, "undoped_conductivity_over_relaxation_time_by_axis_1e18_per_ohm_m_s": {"a": {"300 K": 6.4e-05, "600 K": 0.059, "900 K": 0.67}, "c": {"300 K": null, "600 K": null, "900 K": null}}, "undoped_carriers_of_each_sign_per_cm3": {"300 K": 160000000000000.0, "600 K": 1.6e+17, "900 K": 2e+18}, "fermi_level_below_the_valence_band_top_eV": {"300 K": [-0.1, -0.03, 0.05, 0.43], "600 K": [-0.23, -0.11, 0.04, 0.41], "900 K": [-0.31, -0.2, 0.0, 0.37]}, "conductivity_mass_in_electron_masses": {"300 K": [0.24, 0.24, 0.26, 0.49], "600 K": [0.26, 0.26, 0.27, 0.49], "900 K": [0.28, 0.29, 0.3, 0.51]}, "seebeck_mass_in_electron_masses": {"300 K": [1.0, 0.99, 0.79, 0.39], "600 K": [0.78, 0.77, 0.68, 0.59], "900 K": [0.68, 0.68, 0.64, 0.71]}, "highest_power_factor_over_relaxation_time_1e10_W_per_m_K2_s": {"300 K": 14, "600 K": 25, "900 K": 35}, "doping_at_that_power_factor_per_cm3": {"300 K": 4e+19, "600 K": 8e+19, "900 K": 1e+20}, "seebeck_coefficient_at_that_power_factor_microvolt_per_K": {"300 K": 177, "600 K": 177, "900 K": 175}, "gap_of_these_bands_eV": 0.64}, "structure": {"origin_choice": 2, "cell": {"a": 3.948, "c": 13.913}, "sites": [["Bi", "2c", 0.25, 0.25, 0.0898], ["Bi", "2c", 0.25, 0.25, 0.6331], ["O", "2a", 0.75, 0.25, 0], ["S", "2c", 0.25, 0.25, 0.3924], ["S", "2c", 0.25, 0.25, 0.8129]], "relaxed_in": "r²SCAN+rVV10", "starting_structure": "a calculated one from the Materials Project"}, "ground_state": {"method": "r²SCAN+rVV10", "program": "dft", "energy_above_hull_meV_per_atom": 0, "magnetic_order": "none"}, "notes_on_the_results": {"notes": ["The bands are r²SCAN's, corrected by a fit to HSE06's own levels at 45 k-points. Near the edges the fit misses a point that is left out of it by about 2 meV, on average.", "The bands have a gap of 0.64 eV, against a gap of 0.51 eV in r²SCAN with spin–orbit coupling. HSE06 was made self-consistent on a thin k-mesh, which can widen a narrow gap by about 0.05 eV.", "The sums count the calculated bands' states within 1.2 eV of the band edges, with BoltzTraP2's limit on the Fermi function's argument (fd._FD_XMAX) set to 60. For the second set, our script finds the mean squared velocity at each energy in bins of 0.005 meV, on up to eight randomly shifted k-meshes.", "BoltzTraP2 interpolated the bands from 532 k-points that symmetry leaves distinct, and misses further points near the edges by about 1 meV. The crystal's lattice planes lie up to 13.9 Å apart, so each k-point near a band edge was put on a line of 16 across the zone, at right angles to those planes. As a check, the sums were repeated with lines of half as many, and with a Fourier series that is smoother from one line to the next, each time with other random shifts. That changes the given tables of Seebeck coefficients and conductivities by 5% or less, with a coefficient's size taken as at least 86 μV/K and at most 500. Any that it changes by over 5%, or doesn't give, is null, as is an axis's coefficient wherever its conductivity is. So is any mass or power factor that rests on one, or itself changes by over 10%, or whose best doping isn't settled. The values along an axis are null wherever it conducts under 2% as well as the best, since the fit's errors of a few meV can exceed the bands' own dispersion along it.", "The undoped crystal's own electrons and holes change the coefficient by 10 μV/K or more up to 10¹⁸ per cm³ at 600 K and up to 10¹⁹ at 900 K, and the second set's often at heavier doping and lower temperature too. Those values hang on the gap, and on giving electrons and holes the same relaxation time.", "The values without an axis are for grains of all orientations side by side. It can conduct under 5% as well along c as it does at best, so the coefficient there is of little use, and a few carriers of the other sign can set it."]}, "run_times": {"this_property": ["r²SCAN single point, 2 runs (10 atoms): 5 s (50 k-points) and 6 s (196 k-points) on 4 vCPUs.", "r²SCAN single point with band energies, 6 runs (10 atoms, 50 k-points): from 5 s (bands at 7 k-points) to 9 s (bands at 10 k-points) on 4 vCPUs, summing to 46 s.", "r²SCAN+SOC single point with band energies, 6 runs (10 atoms, 50 k-points): from 28 s (bands at 68 k-points) to 93 s (bands at 127 k-points) on 16 vCPUs, summing to 5.8 min.", "r²SCAN+SOC single point with band energies (10 atoms, 50 k-points, bands at 6 k-points): 28 s on 4 vCPUs (AMD EPYC).", "Gaussian-process model of a hybrid's correction to the bands, 3 runs: 1 to 2 s each on 4 vCPUs (Intel Xeon), summing to 4 s.", "HSE06+SOC single point with band energies, 2 runs (10 atoms, 18 k-points, light settings): 9.1 min (bands at 17 k-points) and 10 min (bands at 22 k-points) on 16 vCPUs (AMD EPYC).", "BoltzTraP2, band interpolation and Boltzmann transport, 3 runs (10 atoms, 6 bands): from 14 s to 23 s (both of those: 532 irreducible k-points) on 4 vCPUs (AMD EPYC), summing to 55 s.", "Together these used 6.8 vCPU-hours."]}}